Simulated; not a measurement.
{"property": "how strain changes a hop's barrier", "host": "rhombohedral LaAlO3", "formula": "LaAlO3", "defect": "an interstitial Cu", "symbol": "Cu_i", "method": "Plane-wave PAW DFT, in a supercell of 160 sites with one k-point away from Γ, Gaussian smearing of 0.01 eV and no symmetry, at 0 K and without vibrations, dispersion or spin–orbit coupling. The starts are the lowest form and the highest saddle of the lowest path for long-range travel that a search with elastic bands had found in r²SCAN, without strain and with an older build. r²SCAN relaxed the atoms to 0.005 eV/Å without strain, and to 0.01 at each strain of the series. The saddle, to twice those forces, came from a minimum-mode search that tested its curvature and order once but not its ends, and was mostly followed by relaxations across that mode and our own Newton steps along it. HSE06 and PBEsol each moved the atoms again, without strain. Each method has its own lattice and elastic constants, and its cutoff's middle is 570 eV in r²SCAN, 510 eV in HSE06 and 510 eV in PBEsol. Each relaxed cell was searched for lower electronic states, with an open shell's net spin held. A strained one starts from the unstrained structure and magnetic order, so another form may come lower under strain. Dipoles come from the stress less the perfect supercell's, averaged over the defect's own symmetry. Charged formation energies have Kumagai and Oba's correction, with r²SCAN's static permittivity and its slope in the strain. Their dipoles take the band edge's own slope, in place of the program's estimated offset. A barrier is a plain difference of energies.", "known_error": "This kind missed its check against measurements. The main methods missed five measured migration volumes, all small, by 93% of their mean size on average. Only one was in a host with a gap, germanium, where r²SCAN has the right sign but over twice the size. No saddle's anisotropy was checked. A migration volume can depend on the supercell's size, mostly in oxides and Ge. In r²SCAN a larger supercell changed 13 of 77 migration volumes by over 10% and 0.5 Å³, with a median of 19% among those. Ten of them were among the 32 in oxides, and two among the five in Ge.", "definitions": "Strain and stress are positive in tension. The conventional cell's a lies along x and its b in the plane of x and y, and tensors are listed as xx, yy, zz, yz, xz and xy. The elastic dipole is minus the formation energy's slope in the strain, with the atoms' chemical potentials fixed. The relaxation volume is that energy's slope in the pressure, where 1 Å³ is 6.24 meV/GPa. It's the crystal's change of volume at a fixed number of sites. An atom's listed neighbours are only its nearest, and may leave out bonds that are over about a tenth longer. A charged defect's values depend on where its electrons go, and have the Fermi level tied to the valence band's top unless they name the conduction band. Where a strain splits either edge, dipoles and slopes take its mean. The barrier is the saddle's energy over the lowest form's, which needn't lie beside it, and leaves out the defect's formation. The migration dipole is the saddle's less the mean over the lowest form's orientations, and a positive migration volume means that pressure raises the barrier. Under biaxial strain the crystal is a film on the named plane with a free face, and under uniaxial stress a bar along the named direction with free sides, both by linear elasticity. Slopes are for the printed orientation under each equivalent plane or direction. The series takes at each sign the one that lowers the energy most, as if the defect could turn, and does so for the form and the saddle separately, so it gives the easiest copy of this hop, which needn't be enough for long-range travel. The barrier's slopes hold only while a strain splits the lowest form's orientations by less than kT.", "notes": ["This host's stress is far from linear in a strain of 1%, so its elastic constants, and the volumes and slopes that rest on them, are rough.", "This charge needn't be the stable one at a given Fermi level.", "All the methods share a supercell and k-point that needn't have the host's symmetry. Where an unpaired electron has nearly equal orbitals to choose from, that can pick one or turn the dipole.", "The series has no value for the lowest form at a biaxial strain of -2%, a biaxial strain of -1% and a uniaxial strain of -1%, since the whole supercell distorted, so the strained host may not be stable around it.", "In r²SCAN even the far atoms around the saddle moved by a mean 0.18 Å, so its dipole probably depends on the supercell.", "At a uniaxial strain of -1% in r²SCAN, the saddle may have changed its form, as an atom moved 0.27 Å and its energy is 16 meV higher than the stresses account for.", "At a uniaxial strain of +1% in r²SCAN, the saddle may have changed its form, as its energy is 18 meV higher than the stresses account for.", "At some strains the program doubted the state or energy of the saddle (changed_orbitals).", "The series has no value for the saddle at a biaxial strain of -2%, since the whole supercell distorted, so the strained host may not be stable around it."], "host_crystal": {"space_group": "R-3c", "a_b_c_Å": {"r²SCAN": [5.369, 5.369, 13.111], "HSE06": [5.359, 5.359, 13.07], "PBEsol": [5.354, 5.354, 13.05]}, "volume_per_atom_Å3": {"r²SCAN": 10.91, "HSE06": 10.83, "PBEsol": 10.8}, "bulk_modulus_GPa": {"r²SCAN": 200, "HSE06": 200, "PBEsol": 195}, "elastic_constants_in_r²SCAN_GPa": {"C11": 335, "C12": 164, "C13": 95, "C14": 47, "C24": -47, "C33": 427, "C44": 114, "C56": 47, "C66": 86}, "band_gap_eV": {"r²SCAN": 4.39, "HSE06": 5.46, "PBEsol": 3.94}, "gap_under_pressure_meV_per_GPa": {"r²SCAN": -5.9, "HSE06": -9.1, "PBEsol": -7.3}}, "lowest_form": {"charge": 2, "net_spin_μB": 1, "structure_in_r²SCAN": {"point_group_within_0.04_Å": "-1", "in_words": "One Cu lies between the sites, with 4 O at 1.89 Å, 2 La at 2.45 Å and 4 Al at 2.72 Å. The host's other largest moves are La by 0.55 Å and La by 0.55 Å. The largest moments, in μB, are 0.51 on Cu, 0.11 on O, 0.11 on O and 0.11 on O.", "nearest_atoms_Å": ["Cu 0.00 0.00 0.00", "O -0.09 -1.49 -1.16", "O 1.43 0.72 -1.02", "O 0.09 1.49 1.16", "O -1.43 -0.72 1.02", "La -1.72 1.02 -1.41", "La 1.72 -1.02 1.41", "Al 1.36 -0.79 -2.21", "Al 1.36 2.36 0.00", "Al -1.36 -2.36 0.00", "Al -1.36 0.79 2.21"]}, "Bader_charges_and_volumes_in_r²SCAN": "Cu +1.00 e and 7.7 Å³; the perfect host's Al +2.60 e and 3.0 Å³; the perfect host's La +2.14 e and 16.6 Å³; the perfect host's O -1.58 e and 11.6 Å³", "elastic_dipole_eV": {"r²SCAN": [20.2, 15.8, 23.1, -4.8, 9.1, -2.9], "HSE06": [19.3, 16.2, 24.6, -4.8, 9.6, -1.9], "PBEsol": [17.8, 15.7, 24.3, -4.3, 8.1, -0.5]}, "relaxation_volume_Å3": {"r²SCAN": 15.7, "HSE06": 16.0, "PBEsol": 15.7}, "relaxation_volume_with_the_Fermi_level_at_the_conduction_band_Å3": {"r²SCAN": 13.8, "HSE06": 13.1, "PBEsol": 13.4}}, "saddle": {"charge": 2, "net_spin_μB": 1, "structure_in_r²SCAN": {"point_group_within_0.04_Å": "2", "in_words": "One Cu has 1 O at 1.84 Å, 4 O at 2.02 to 2.03 Å, 1 La at 2.24 Å and 2 Al at 2.41 Å, and lies 0.98 Å from a site of O, which in the perfect crystal has 6 neighbours at a mean 2.42 Å. One O has 1 Cu at 1.84 Å, 2 Al at 2.06 Å and 1 La at 2.23 Å, and lies 0.86 Å from a site of O, which in the perfect crystal has 6 neighbours at a mean 2.42 Å. The host's other largest moves are La by 0.69 Å, O by 0.48 Å, O by 0.48 Å and O by 0.47 Å. The largest moments, in μB, are 0.49 on Cu, 0.11 on O, 0.11 on O and 0.11 on O.", "nearest_atoms_Å": ["O 0.92 0.00 0.00", "Cu -0.92 0.00 0.00", "O -1.03 -2.02 0.13", "O -1.03 2.02 -0.13", "O -1.02 -0.54 -1.95", "O -1.02 0.54 1.95", "Al 0.42 1.64 1.15", "Al 0.42 -1.64 -1.15", "La -3.16 0.00 0.00", "La 3.15 0.00 0.00"]}, "Bader_charges_and_volumes_in_r²SCAN": "Cu +0.99 e and 7.5 Å³; O -1.49 e and 10.8 Å³", "elastic_dipole_eV": {"r²SCAN": [48.8, 9.6, 17.1, 1.2, 0.0, 0.0], "HSE06": [49.5, 8.2, 17.9, 1.1, 0.0, 0.0], "PBEsol": [46.5, 7.3, 17.5, 1.1, 0.0, 0.0]}, "relaxation_volume_Å3": {"r²SCAN": 20.3, "HSE06": 20.3, "PBEsol": 19.6}, "relaxation_volume_with_the_Fermi_level_at_the_conduction_band_Å3": {"r²SCAN": 18.4, "HSE06": 17.4, "PBEsol": 17.3}}, "hop": {"largest_moves_between_its_ends": "Cu by (0.0, 1.6, -2.2) Å", "barrier_eV": {"r²SCAN": 2.15, "HSE06": 2.11, "PBEsol": 1.9}, "migration_dipole_eV": {"r²SCAN": [30.9, -8.3, -5.9, 1.2, 0.0, 0.0], "HSE06": [31.8, -9.4, -6.6, 1.1, 0.0, 0.0], "PBEsol": [29.8, -9.4, -6.7, 1.1, 0.0, 0.0]}, "migration_volume_Å3": {"r²SCAN": 4.7, "HSE06": 4.4, "PBEsol": 4.0}, "slopes_of_the_barrier": {"meV_per_%_of_biaxial_strain": {"(0 0 1)": {"r²SCAN": -252, "HSE06": -254, "PBEsol": -236}}, "meV_per_%_of_strain_under_uniaxial_stress": {"[1 0 0]": {"r²SCAN": -353, "HSE06": -370, "PBEsol": -361}, "[1 1 0], [0 1 0]": {"r²SCAN": 92, "HSE06": 101, "PBEsol": 135}}}, "classical_rates_with_an_assumed_prefactor_of_1e13_per_s": {"at_400_°C": {"log10_of_hops_per_s": {"r²SCAN": -3.1, "HSE06": -2.8, "PBEsol": -1.2}, "factor_at_1_GPa_of_pressure": {"r²SCAN": 0.6, "HSE06": 0.62, "PBEsol": 0.65}, "range_of_the_methods_in_decades": 1.9}}}, "agreement_of_the_methods": "Each of the defect's volumes and slopes has 3 methods. Of the 8 that aren't close to zero, they agree on every sign, and their range is a median 6% of the largest size.", "series_in_r²SCAN": {"hydrostatic_pressure": {"volume_change_%": [-1.5, 0.0, 1.5], "pressure_GPa": [3.11, 0.0, -2.89], "lowest_form": {"mean_distance_from_Cu_to_its_4_nearest_O_Å": [1.885, 1.889, 1.894]}, "saddle": {"mean_distance_from_Cu_to_its_5_nearest_O_Å": [1.986, 1.989, 1.993]}, "barrier_eV": [2.244, 2.153, 2.068]}, "biaxial_strain_on_(0 0 1)": {"strain_%": [-2.0, -1.0, 0.0, 1.0, 2.0], "stress_GPa": [-9.87, -4.75, 0.0, 4.41, 8.51], "volume_change_per_unit_strain": 1.56, "lowest_form": {"mean_distance_from_Cu_to_its_4_nearest_O_Å": [null, null, 1.889, 1.895, 1.9]}, "saddle": {"mean_distance_from_Cu_to_its_5_nearest_O_Å": [null, 1.987, 1.989, 1.992, 1.995]}, "barrier_eV": [null, null, 2.153, 1.907, 1.68]}, "uniaxial_stress_along_[1 0 0]_unless_another_is_named": {"strain_%": [-1.0, 0.0, 1.0], "stress_GPa": [-2.92, 0.0, 3.09], "volume_change_per_unit_strain": 0.35, "lowest_form": {"mean_distance_from_Cu_to_its_4_nearest_O_Å": [null, 1.889, 1.889]}, "saddle": {"direction": ["[1 1 0]", null, "[1 0 0]"], "mean_distance_from_Cu_to_its_5_nearest_O_Å": [1.996, 1.989, 1.986]}, "barrier_eV": [null, 2.153, 1.902]}}, "run_times": ["r²SCAN relaxation and search for lower states of the perfect supercell, in the DFT code (160 atoms): 339 s on 8 vCPUs (AMD EPYC).", "r²SCAN relaxation and search for lower states, in the DFT code (161 atoms): 256 s on 8 vCPUs (AMD EPYC).", "r²SCAN relaxations and searches for lower states under strain of the perfect supercell, in the DFT code, 4 runs (160 atoms): 477 to 950 s each on 8 vCPUs (AMD EPYC).", "r²SCAN relaxations and searches for lower states under strain, in the DFT code (161 atoms): 1,873 s on 8 vCPUs (AMD EPYC).", "r²SCAN saddle search and search for lower states, in the DFT code (161 atoms): 1,338 s on 8 vCPUs (AMD EPYC).", "r²SCAN saddle searches and searches for lower states under strain, in the DFT code (161 atoms): 5,239 s on 8 vCPUs (AMD EPYC).", "HSE06 relaxation and search for lower states of the perfect supercell, in the DFT code (160 atoms): 37 s on one H200.", "HSE06 relaxation and search for lower states, in the DFT code (161 atoms): 33 s on one H200.", "HSE06 saddle search and search for lower states, in the DFT code (161 atoms): 35 s on one H200.", "PBEsol relaxation and search for lower states of the perfect supercell, in the DFT code (160 atoms): 165 s on 8 vCPUs (AMD EPYC).", "PBEsol relaxation and search for lower states, in the DFT code (161 atoms): 294 s on 8 vCPUs (AMD EPYC).", "PBEsol saddle search and search for lower states, in the DFT code (161 atoms): 189 s on 8 vCPUs (AMD EPYC)."]}